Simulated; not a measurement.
{"material": "amorphous Ta₈₈Si₁₂ oxide", "nominal_atomic_percent": {"O": 70.93, "Si": 3.49, "Ta": 25.58}, "how_its_cells_were_made": "The learned potential PET-MAD-S 1.6 cooled 6 melts of about 102 atoms (starting temperature 4200 to 4500 K) at 92 to 99 K/ps, with its pressure corrected to DFT's, to 45% of their starting temperature, and then to 300 K in a few ps. VASP, in r²SCAN+rVV10 without spin, then relaxed each glass's atoms and volume at 0 K. Springs kept the hot anions from pairing. So fast a quench leaves more disorder than a real glass has, and the composition may really crystallise or unmix.", "cell": "Number 3 of 6. One cell's values scatter about the glass's.", "atoms_in_the_cell": {"O": 73, "Si": 4, "Ta": 26}, "structure": {"method": "A learned potential's quench, last relaxed in r²SCAN+rVV10 by our DFT code.", "cubic_cell_side_angstrom": 11.352, "positions_angstrom": {"O": [[7.94, 6.72, 6.2], [8.72, 9.01, 10.96], [8.88, 4.98, 4.36], [11.02, 5.24, 6.14], [8.65, 7.99, 2.14], [8.44, 3.62, 2.1], [6.37, 9.15, 6.98], [5.71, 2.37, 3.67], [10.5, 7.72, 6.59], [10.38, 10.04, 7.76], [9.5, 3.54, 10.69], [1.1, 8.73, 3.07], [4.04, 3.93, 9.07], [2.17, 5.27, 7.53], [4.62, 4.73, 3.25], [1.94, 3.64, 5.13], [11.32, 10.11, 10.36], [0.04, 3.92, 8.79], [1.67, 2.77, 10.58], [6.74, 3.34, 10.29], [3.34, 6.91, 2.36], [0.64, 5.67, 1.03], [8.82, 0.7, 0.69], [1.91, 0.49, 6.0], [11.05, 7.49, 9.58], [11.11, 7.99, 0.84], [5.96, 4.31, 1.24], [5.66, 7.7, 1.05], [1.96, 7.63, 6.09], [7.98, 0.16, 6.99], [10.17, 7.46, 4.01], [6.76, 9.2, 4.07], [9.58, 1.42, 3.0], [0.62, 0.78, 3.93], [9.02, 9.63, 5.5], [3.59, 7.81, 8.55], [0.21, 9.92, 5.4], [10.66, 0.86, 6.35], [4.39, 6.16, 11.05], [0.8, 3.2, 2.01], [3.83, 8.6, 4.67], [10.89, 3.23, 4.32], [5.24, 7.02, 6.46], [6.39, 0.19, 10.42], [8.53, 8.09, 8.44], [9.13, 2.51, 8.23], [6.04, 7.87, 9.42], [6.24, 0.29, 5.13], [8.88, 10.93, 9.44], [3.62, 10.11, 7.09], [6.93, 10.05, 1.37], [1.74, 0.1, 8.8], [3.05, 2.29, 3.02], [4.36, 1.6, 6.34], [6.09, 6.69, 3.26], [8.0, 5.86, 0.15], [2.59, 0.22, 11.35], [3.39, 4.3, 1.19], [10.1, 10.35, 2.31], [10.84, 1.43, 9.53], [5.76, 4.22, 5.58], [2.4, 8.01, 10.99], [6.42, 2.61, 7.5], [7.96, 2.44, 5.15], [0.04, 0.82, 0.9], [4.85, 1.61, 0.87], [3.42, 5.96, 5.05], [4.49, 9.74, 10.86], [1.14, 6.19, 4.05], [4.21, 0.95, 9.14], [1.8, 5.36, 10.28], [2.21, 2.41, 7.77], [6.61, 5.5, 8.3]], "Si": [[10.23, 2.98, 9.37], [10.07, 0.54, 1.76], [0.46, 0.17, 5.43], [10.39, 9.26, 6.3]], "Ta": [[2.4, 7.62, 3.83], [2.02, 3.88, 8.81], [6.91, 8.42, 2.36], [10.57, 8.55, 2.49], [7.2, 10.16, 5.68], [6.91, 7.36, 7.78], [4.88, 5.96, 1.56], [0.9, 6.98, 10.96], [9.47, 0.67, 7.87], [9.63, 6.35, 5.42], [5.25, 5.78, 4.81], [1.51, 5.36, 5.75], [4.35, 7.92, 10.29], [7.89, 4.14, 0.35], [4.66, 2.92, 2.27], [9.08, 3.11, 3.82], [3.63, 8.29, 6.64], [4.44, 0.3, 10.84], [7.84, 10.74, 11.17], [6.03, 2.16, 5.62], [1.65, 4.12, 0.6], [3.08, 0.63, 7.48], [0.88, 0.37, 10.5], [5.87, 3.85, 8.76], [9.88, 9.01, 9.48], [1.25, 2.55, 3.72]]}}, "density": {"method": "The volume that VASP's r²SCAN+rVV10 gave after the learned potential's quench.", "known_error": "It was 4% from the measured density (root mean square) in 45 oxide glasses and dense films.", "g_per_cm3": 6.79}, "thermal_conductivity": {"method": "Calculated by the harmonic theory of Allen and Feldman, in r²SCAN+rVV10 without spin, by our plane-wave PAW DFT code. That relaxed the cell's atoms again at its volume, to 0.003 eV/Å, and found its force constants by perturbation theory, at 500 eV and Γ. They were interpolated to 4×4×4 wavevectors, with the long-ranged forces of the Born charges. A mode's diffusivity sums its couplings to the others by the heat flux, and we gave that sum's delta function a Gaussian's standard deviation of 1.1 meV, which is four spacings of the lower half of the modes. The modes have Bose–Einstein statistics, and the structure is frozen at every temperature. Anharmonicity, the long free paths of sound waves, any electrons' heat and a film's interfaces are left out.", "known_error": "It usually reads low, and it failed its check on films. For about 55 bulk oxide glasses at room temperature, it gave a median 0.8 of the measured value, and 0.65 to 1.1 for eight in ten. About a quarter of those were measured as diffusivities, which we multiplied by our own heat capacities. For 19 oxide and nitride films the median was 0.8 too, but that range was 0.5 to 1.6, and it predicted the changes between one laboratory's films no better than assuming none. In–Zn and In–Ga–Zn oxides read 0.45 to 0.75, and no oxide of Hf or Zr could be checked. Other temperatures are nearly unchecked, and the cold values can be much lower still, as Si₃N₄'s was at 100 K.", "cautions": ["Some of these results are doubtful; see the notes after them."], "at_300_k_w_per_m_k": 0.639, "along_x_y_and_z_at_300_k_w_per_m_k": [0.706, 0.596, 0.614], "by_temperature_w_per_m_k": {"100 K": 0.354, "150 K": 0.466, "200 K": 0.542, "250 K": 0.598, "300 K": 0.639, "400 K": 0.694, "500 K": 0.727, "600 K": 0.749}, "notes_on_the_results": {"cautions": ["In this cell, some interpolated modes away from Γ are imaginary, and are left out."]}}, "dielectric_response": {"method": "Perturbation theory in r²SCAN+rVV10 by our DFT code, on a shifted 2×2×2 mesh, with the ions' part from the harmonic modes at Γ. One soft mode can dominate that part in a cell.", "known_error": "These weren't themselves checked against measurements. In 356 oxide cells both constants were a median 2% above those of a method in VASP, whose static constant erred by about 25% against measured oxides. That one was 1.6 to 1.8 times too high for five of nine films with much La or Zr, and only 0.4 to 0.6 of the four highest measured constants, those of Nb₂O₅, SrTa₂O₆, LaLuO₃ and a bismuth borate.", "electronic_dielectric_constant": 3.99, "static_dielectric_constant": 18.1, "mean_born_charges_e": {"O": -2.42, "Si": 3.88, "Ta": 6.21}}, "run_times": ["r²SCAN+rVV10 relaxation, perturbation theory with a field and Allen–Feldman sums in our DFT code (103 atoms): 629 s on 16 vCPUs (AMD EPYC)."]}